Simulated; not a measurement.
{"formula": "C12H14I2N2O8", "space_group": "P-1", "property": "Bader charges", "method": {"name": "r²SCAN+rVV10, with Bader's analysis of the density", "program": "our DFT code", "known_error": "In our tests on over 100 crystals, our DFT code's and VASP's mean charges of an element differed by 0.01 e in the median, and by about 0.3 e at most, in perchlorates, where our DFT code's match a calculation with all the electrons."}, "notes": ["Sites are numbered by element in the order of the structure's list, and are given only where an element's atoms differ by 0.05 e or more.", "A Bader charge is not an oxidation state: in a salt it's usually smaller, and in an alloy it also counts how the atoms share the space.", "Our own script averages the atoms' charges, and gives any maximum of the density on a bond between two like atoms of a non-metal or metalloid to those atoms.", "The values leave out spin–orbit coupling.", "The remaining notes are on the crystal's structure and ground state.", "In a crystal of molecules, the gap in r²SCAN+rVV10 was typically 35 to 45% narrower than by G₀W₀ in our tests."], "structure": {"cell": {"a": 6.217, "b": 6.847, "c": 9.927, "alpha": 100.7, "beta": 94.93, "gamma": 97.18}, "sites": [["C", "2i", 0.0603, 0.257, 0.0519], ["C", "2i", 0.048, 0.6089, 0.5303], ["C", "2i", 0.1323, 0.6765, 0.9105], ["C", "2i", 0.1804, 0.2787, 0.2908], ["C", "2i", 0.1627, 0.6346, 0.7732], ["C", "2i", 0.2178, 0.2353, 0.1541], ["H", "2i", 0.0272, 0.2889, 0.5246], ["H", "2i", 0.0885, 0.2239, 0.9444], ["H", "2i", 0.2234, 0.633, 0.5264], ["H", "2i", 0.26, 0.6569, 0.9861], ["H", "2i", 0.2955, 0.2653, 0.3757], ["H", "2i", 0.3061, 0.58, 0.7349], ["H", "2i", 0.3696, 0.1838, 0.1281], ["O", "2i", 0.1834, 0.7888, 0.2731], ["O", "2i", 0.406, 0.9428, 0.6348], ["O", "2i", 0.4354, 0.2721, 0.8681], ["O", "2i", 0.4495, 0.3587, 0.5964], ["N", "2i", 0.0085, 0.6581, 0.676], ["I", "2i", 0.4722, 0.8061, 0.2951]], "relaxed_in": "r²SCAN+rVV10", "starting_structure": "a measured one from the Crystallography Open Database"}, "values": {"mean_charges_e": {"C": 0.21, "H": 0.14, "O": -1.06, "N": -1.34, "I": 3.33}, "charges_of_unlike_sites_e": {"C1": -0.01, "C2": 0.32, "C3": 0.02, "C4": 0.46, "C5": 0.46, "C6": 0.02, "H1": 0.1, "H2": 0.15, "H3": 0.12, "H4": 0.15, "H5": 0.19, "H6": 0.16, "H7": 0.1}, "mean_basin_volumes_Å3": {"C": 10.3, "H": 5.3, "O": 18.9, "N": 10.8, "I": 13.2}}, "ground_state": {"method": "r²SCAN+rVV10", "program": "our DFT code", "energy_above_hull_meV_per_atom": 579, "magnetic_order": "none"}, "notes_on_the_results": {"notes": ["The basins leave out 3% of the cell, where the density is under 0.001 electrons per bohr³.", "The remaining notes are on the crystal's structure and ground state.", "Its volume ends 7% smaller than in the measured structure from which it began. The calculation leaves out thermal and zero-point expansion."]}, "run_times": {"this_property": ["Our DFT code, r²SCAN+rVV10 single point with Bader charges (38 atoms, 96 k-points): 25 s on 16 vCPUs (AMD EPYC)."]}}